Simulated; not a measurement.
{"formula": "Ti2GeC", "space_group": "P6_3/mmc", "property": "Bader charges", "method": {"name": "r²SCAN, with Bader's analysis of the density", "program": "our DFT code", "known_error": "In our tests on over 100 crystals, our DFT code's and VASP's mean charges of an element differed by 0.01 e in the median, and by about 0.3 e at most, in perchlorates, where our DFT code's match a calculation with all the electrons."}, "notes": ["A Bader charge is not an oxidation state: in a salt it's usually smaller, and in an alloy it also counts how the atoms share the space.", "Our own script averages the atoms' charges, and gives any maximum of the density on a bond between two like atoms of a non-metal or metalloid to those atoms.", "Electrons between the atoms, as in an electride, count as an atom's unless the density has a maximum there."], "values": {"mean_charges_e": {"Ti": 1.54, "Ge": -1.03, "C": -2.04}, "mean_basin_volumes_Å3": {"Ti": 9.3, "Ge": 21.6, "C": 13.1}}, "structure": {"cell": {"a": 3.086, "c": 12.896}, "sites": [["Ti", "4f", "1/3", "2/3", 0.5893], ["Ge", "2c", "1/3", "2/3", 0.25], ["C", "2a", 0, 0, 0]], "relaxed_in": "r²SCAN", "starting_structure": "a calculated one from the Materials Project"}, "ground_state": {"method": "r²SCAN", "program": "our DFT code", "energy_above_hull_meV_per_atom": 0, "magnetic_order": "none"}, "run_times": {"this_property": ["Our DFT code, r²SCAN single point with Bader charges (8 atoms, 1,024 k-points): 9 s on 4 vCPUs (AMD EPYC)."]}}